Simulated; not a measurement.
{"formula": "LaMgFe2Al7", "space_group": "Pbam", "property": "surface energy and work function", "of": {"face": "(1 0 0)", "termination": "Al, with Mg at 0.69 Å beneath it as cut"}, "method": {"name": "r²SCAN on a slab", "program": "dft", "known_error": "In our r²SCAN tests on four faces of Fe and Ni, work functions were 0.25 to 1.0 eV too low, and Fe's mean surface energy matched measurement; other magnets' are untested."}, "notes": ["The slab was started in the crystal's magnetic order, and no other was tried at the face.", "The surface stress is rough: in our test on one face of a metal, it went from 0.8 to 1.9 N/m with the mesh and the thickness.", "The moments are sizes, for each element's outermost atoms, however deep those lie. Each is within a sphere whose radius is about 0.4 of its atom's shortest bond, so a change in that bond at the face changes the value by that alone.", "The cut breaks 17.1 La–Al (3.23 to 3.33 Å), 13.7 Mg–Al (3.05 Å), 6.8 Al–Al (2.90 to 2.92 Å) and 3.4 Mg–Fe (2.61 Å) bonds per nm², for the two new faces together.", "The slab is bare and stoichiometric. A learned potential (PET-OMat) chose its cut and starting positions, from which r²SCAN relaxed it. A reconstruction may have been missed, and no other thickness was tried.", "The remaining notes are on the crystal's structure and ground state.", "r²SCAN puts the magnetic metals Cr, Fe and Co too low in energy beside many of their compounds, so one that has been made can seem unstable, most of all where that element is among its competing phases.", "r²SCAN can give a metal moments that are too large, or that the real one lacks, and can choose the wrong order."], "structure": {"cell": {"a": 12.929, "b": 14.544, "c": 4.029}, "sites": [["La", "4g", 0.163, 0.1812, 0], ["Mg", "4g", 0.171, 0.4512, 0], ["Fe", "4g", 0.0319, 0.5886, 0], ["Fe", "4g", 0.1366, 0.8971, 0], ["Al", "2a", 0, 0, 0], ["Al", "2d", 0, 0.5, 0.5], ["Al", "4g", 0.0889, 0.7429, 0], ["Al", "4h", 0.0215, 0.866, 0.5], ["Al", "4h", 0.0496, 0.3229, 0.5], ["Al", "4h", 0.1549, 0.619, 0.5], ["Al", "4h", 0.1621, 0.0038, 0.5], ["Al", "4h", 0.2242, 0.8245, 0.5]], "relaxed_in": "r²SCAN", "starting_structure": "a calculated one from the Materials Project", "slab": {"atoms": 88, "thickness_A": 12.9, "surface_cell": {"a": 8.06, "b": 14.54, "gamma": 90.0}}}, "values": {"surface_energy_J_per_m2": 1.22, "work_function_eV": 3.6, "tensile_surface_stress_averaged_over_directions_N_per_m": 0.7, "outer_atoms_move_out_from_slab_middle_A": {"Al": -0.11}, "moment_within_spheres_of_topmost_atoms_μB": {"Fe": 2.1}, "their_moment_within_spheres_in_the_crystal_μB": {"Fe": 1.34}}, "ground_state": {"method": "r²SCAN", "program": "dft", "energy_above_hull_meV_per_atom": 10, "magnetic_order": "antiferromagnetic"}, "run_times": {"this_property": ["The learned potential PET-OMat, first guess at the structure, which DFT may not use (88 atoms): 14 s on 4 vCPUs (AMD EPYC).", "The learned potential PET-OMat, screening and relaxations of candidate slabs, 5 runs: from 8 s (at most 96 atoms) to 3.7 min (at most 200 atoms, 4 faces) on 16 vCPUs, summing to 9.0 min.", "r²SCAN relaxation in a fixed cell, 3 runs (88 atoms, 15 k-points, spin-polarised, cell with vacuum): from 2.1 min (5 steps) to 3.0 min (6 steps) on 16 vCPUs (AMD EPYC), summing to 7.8 min.", "r²SCAN relaxation in a fixed cell, 2 runs (176 atoms, 10 k-points, spin-polarised, cell with vacuum): 6.4 min (5 steps) and 8.1 min (6 steps) on 32 vCPUs (AMD EPYC).", "r²SCAN single point, 6 runs (88 atoms, spin-polarised): from 2.7 min (175 k-points) to 4.2 min (168 k-points) on 16 vCPUs (AMD EPYC), summing to 21 min.", "r²SCAN single point, 2 runs (176 atoms, 21 k-points, spin-polarised, cell with vacuum): 6.8 to 11 min each on 32 vCPUs (AMD EPYC).", "Together these used 27 vCPU-hours.", "These runs were for 5 cuts of its faces together."]}}